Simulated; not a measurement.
{"formula": "Co3ZnB2", "space_group": "C2/m", "property": "plasma frequency and Fermi velocity", "method": {"name": "r²SCAN", "program": "The DFT code and BoltzTraP2 26.3.1", "known_error": "In our tests on 28 metals, its plasma frequencies missed the measured ones by 13% in the median and were mostly too high, most of all in the magnets Fe and FeSn, at 1.7 and 2.6 times the measured."}, "notes": ["BoltzTraP2 interpolated the bands from 1800 irreducible k-points. The sums over the Fermi surface are at 300 K, without spin–orbit coupling. The plasma frequency is Drude's, unscreened. All electrons are taken to have one mean free path λ, which isn't calculated. Correlations that make electrons heavier are left out.", "These are the figures of the magnetic order that is given, and can change much with that order.", "The remaining notes are on the crystal's structure and ground state.", "r²SCAN puts the magnetic metals Cr, Fe and Co too low in energy beside many of their compounds, so one that has been made can seem unstable, most of all where that element is among its competing phases.", "r²SCAN can give a metal moments that are too large, or that the real one lacks, and can choose the wrong order."], "caution": "The crystal's structure or ground state is in some doubt; see the notes after the results.", "structure": {"cell": {"a": 9.671, "b": 2.696, "c": 8.526, "beta": 100.63}, "sites": [["Co", "4i", 0.0121, 0, 0.2119], ["Co", "4i", 0.1343, 0, 0.5009], ["Co", "4i", 0.287, 0, 0.246], ["Zn", "4i", 0.3638, 0, 0.9799], ["B", "4i", 0.3406, 0, 0.6829], ["B", "4i", 0.4847, 0, 0.386]], "relaxed_in": "r²SCAN", "starting_structure": "a calculated one, made by putting other elements into a structure from the Materials Project or the Crystallography Open Database and relaxing it with the learned potential PET-OMat"}, "values": {"plasma_frequency_eV": 2.0, "rms_fermi_velocity_1e5_m_per_s": 2.06, "resistivity_times_mean_free_path_1e-16_ohm_m2": 27.2, "lowest_plasma_frequency_eV": 1.0, "highest_plasma_frequency_eV": 2.82, "resistivity_times_mean_free_path_along_best_axis_1e-16_ohm_m2": 15.0, "resistivity_times_mean_free_path_along_worst_axis_1e-16_ohm_m2": 86.8}, "ground_state": {"method": "r²SCAN", "program": "dft", "energy_above_hull_meV_per_atom": 43, "magnetic_order": "antiferromagnetic"}, "notes_on_the_results": {"notes": ["The plasma frequency is 2.82 eV along b, 1.75 at 4° from c and 1.00 at 4° from the normal to the bc plane, with a root mean square of 2.00. On their own k-mesh, these sums have 0.33 states per eV and atom at the Fermi level.", "The resistivity times λ is 15.0 × 10⁻¹⁶ Ω m² along b, 31.1 at 4° from c and 86.8 at 4° from the normal to the bc plane, with a harmonic mean of 27.2.", "The remaining notes are on the crystal's structure and ground state.", "Against the structure on which the magnetic orders were first compared, the lowest one's relaxation strains the crystal by up to 2.9% and shifts atoms by up to 0.11 Å."]}, "run_times": {"this_property": ["r²SCAN single point with band energies, 12 runs (24 atoms, 480 k-points, spin-polarised): from 62 s to 2.0 min (both of those: bands at 360 k-points) on 16 vCPUs (AMD EPYC), summing to 20 min.", "BoltzTraP2, band interpolation and Boltzmann transport, 4 runs (24 atoms, 24 bands): from 7 s (96 irreducible k-points) to 27 s (1,800 irreducible k-points) on 4 vCPUs (AMD EPYC), summing to 51 s.", "Together these used 5.3 vCPU-hours."]}}